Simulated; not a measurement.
{"formula": "Ba5Pt5Zn2", "space_group": "C2/m", "property": "orbital make-up of the electronic states", "method": {"name": "r²SCAN, with Löwdin's projections of the states", "program": "our DFT code", "known_error": "In our tests on 61 crystals, our DFT code and VASP agreed within 0.05 eV on a centre and 1 point on a share nine times in ten, but another choice of orbitals often changes a share by 10 to 60% of itself, and typically moves a centre by 0.1 eV, or by 0.3 for an early metal's d and 0.7 for a metal's p."}, "notes": ["Our DFT code projects the states on free atoms' orbitals, made orthogonal by Löwdin's method, and our own script averages over energy, so counts and shares are approximate.", "A shell's centre is the mean energy of the middle 80% of its filled states, over all its element's atoms, and its marks are the means around their 10% and 90% points. Its count includes its share of the bonds, so a formally empty shell has one too.", "In our tests against measurement (in arXiv:1505.05245 and arXiv:2007.11150), r²SCAN put the d states of Zn and Cd 1.6 to 3.2 eV too high.", "Energies are from the Fermi level, and states are counted down to −12 eV, or −17 for Ba 5p and Zn 3d. A shell may have gaps between its marks, so its centre is a mean and needn't be a level. Weight in a distant band can pull a mark far out, and the centre too.", "Densities of states are of both spins, and are converged to about 5%, except beside narrow peaks and in dips. Those at the Fermi level are averaged over about 0.1 eV, so beside a steep edge they take in its tail.", "The empty d shell of Ba is projected on for the shares, and not for the counts.", "The d shell of Ba is wide enough to take in part of the neighbours' states, so its weight at the Fermi level can be too high.", "These states are calculated without spin–orbit coupling, which would split Ba 5p and Pt 5d."], "caution": "Some of these results are doubtful; see the notes after them.", "values": {"filled_shells": {"Ba 5p": {"electrons_per_atom": 6.0, "centre_eV": -13.71, "lower_mark_eV": -14.3, "upper_mark_eV": -13.3}, "Pt 5d": {"electrons_per_atom": 9.5, "centre_eV": -2.65, "lower_mark_eV": -3.6, "upper_mark_eV": -1.8}, "Zn 3d": {"electrons_per_atom": 10.0, "centre_eV": -7.41, "lower_mark_eV": -7.5, "upper_mark_eV": -7.3}}, "states_at_the_fermi_level_per_eV_per_atom": 0.24, "mean_states_per_eV_per_atom_in_ranges_from_the_fermi_level": {"−1.5 to 0 eV": 0.33, "−0.3 to 0 eV": 0.26, "0 to 0.3 eV": 0.31, "0 to 1.5 eV": 0.61}, "shares_at_the_fermi_level_percent": {"Ba 5d": 44, "Pt 5d": 15, "the rest": 41}, "states_at_the_fermi_level_per_eV_per_atom_of_its_element": {"Ba 5d": 0.25, "Pt 5d": 0.084, "Zn 3d": 0.004}}, "structure": {"cell": {"a": 15.814, "b": 4.289, "c": 12.367, "beta": 127.49}, "sites": [["Ba", "2a", 0, 0, 0], ["Ba", "4i", 0.3222, 0, 0.4165], ["Ba", "4i", 0.3667, 0, 0.1711], ["Pt", "2c", 0, 0, 0.5], ["Pt", "4i", 0.0613, 0, 0.3309], ["Pt", "4i", 0.308, 0, 0.8598], ["Zn", "4i", 0.3877, 0, 0.7305]], "relaxed_in": "r²SCAN", "starting_structure": "a calculated one from the Alexandria database"}, "ground_state": {"method": "r²SCAN", "program": "our DFT code", "energy_above_hull_meV_per_atom": 67, "magnetic_order": "none"}, "notes_on_the_results": {"notes": ["Within 1.5 eV of the Fermi level the density of states, per eV and atom and averaged over about 0.1 eV, is highest (1.05) at the upper end of that range. Within 1.5 eV of the Fermi level it is lowest (0.18) at −1.00 eV.", "The rest of the states lies in shells that aren't named, such as most elements' outer s, or in no orbital, as between the atoms. At the Fermi level it is so large that the named shells are a poor description. Most metals' empty p shells aren't projected on, so their neighbours' counts and shares take in part of that weight."]}, "run_times": {"this_property": ["Our DFT code, r²SCAN single point with density of states, 2 runs (12 atoms, 9×9×9 k-mesh, 16×16×16 k-mesh for the density of states): 23 to 27 min each on 16 vCPUs (Intel Xeon).", "Of these, the runs added for the analysis of the shells (methods run: r²SCAN) used 6.1 vCPU-hours.", "Of these, the runs added for the analysis of the Fermi level (methods run: r²SCAN) used 7.3 vCPU-hours.", "A calculation may also rest on runs that weren't added for it."]}}